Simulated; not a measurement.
{"formula": "BaSrAg2O4", "space_group": "I4/mmm", "property": "Bader charges", "method": {"name": "r²SCAN, with Bader's analysis of the density", "program": "our DFT code", "known_error": "In our tests on over 100 crystals, our DFT code's and VASP's mean charges of an element differed by 0.01 e in the median, and by about 0.3 e at most, in perchlorates, where our DFT code's match a calculation with all the electrons."}, "notes": ["A Bader charge is not an oxidation state: in a salt it's usually smaller, and in an alloy it also counts how the atoms share the space.", "Our own script averages the atoms' charges, and gives any maximum of the density on a bond between two like atoms of a non-metal or metalloid to those atoms.", "Electrons between the atoms, as in an electride, count as an atom's unless the density has a maximum there."], "caution": "The crystal's structure or ground state is in some doubt; see the notes after the results.", "structure": {"cell": {"a": 5.997, "c": 7.05}, "sites": [["Ag", "4d", 0, 0.5, 0.25], ["Ba", "2a", 0, 0, 0], ["Sr", "2b", 0, 0, 0.5], ["O", "8f", 0.25, 0.25, 0.25]], "relaxed_in": "r²SCAN", "starting_structure": "a calculated one, made by putting other elements into a structure from the Materials Project or the Crystallography Open Database and relaxing it with the learned potential PET-OMat"}, "values": {"mean_charges_e": {"Ag": 0.8, "Ba": 1.54, "Sr": 1.62, "O": -1.19}, "mean_basin_volumes_Å3": {"Ag": 17.4, "Ba": 21.5, "Sr": 17.0, "O": 13.3}}, "ground_state": {"method": "r²SCAN", "program": "our DFT code", "energy_above_hull_meV_per_atom": 17, "magnetic_order": "none"}, "notes_on_the_results": {"notes": ["The remaining notes are on the crystal's structure and ground state.", "By the formula's charges, there are holes on its Ag or its anions, which r²SCAN may spread too far. So the real crystal may have moments or a gap, as most other salts with such holes do in our calculations."]}, "run_times": {"this_property": ["Our DFT code, r²SCAN single point with Bader charges (8 atoms, 9×9×9 k-mesh): 13 s on 4 vCPUs (AMD EPYC)."]}}